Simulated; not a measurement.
{"formula": "LiInTe2", "space_group": "I-42d", "property": "a U for most anions' p and metals' d shells, and the gap", "method": {"name": "ACBN0, starting from the crystal as relaxed in r²SCAN+rVV10", "program": "Octopus 16.4; Quantum ESPRESSO 7.5", "run_in": "PBEsol+U by ACBN0", "as_run": ["Octopus calculated a U, less its J, for each shell below, from its own orbitals and occupations by ACBN0, self-consistently in PBEsol, without spin or spin–orbit coupling and with no atom moved."], "by_quantity": ["band gap: PBEsol with ACBN0's U's"], "in_general": "ACBN0 gives most anions' p shells and most metals' filled or filling d shells a U, from their Hartree–Fock energy, self-consistently in PBEsol without spin–orbit coupling. Its orbitals aren't orthogonalised, which can change gaps by 1 eV. A magnet starts from its ground state's order, and its orbitals' states aren't searched. On 67 crystals, four magnetic, our tests missed measured gaps by 0.5 eV on average, and by up to 2.4. Octopus calculates the U's and the bands, and Quantum ESPRESSO checks the gap with the same U's. Our own scripts read the gaps from them."}, "notes": ["Octopus calculated a U, less its J, for each shell below, from its own orbitals and occupations by ACBN0, self-consistently in PBEsol, without spin or spin–orbit coupling and with no atom moved.", "Hubbard U: In 4d 16.06 and Te 5p 4.23 eV. No other shell gets one. A state counts towards a U by its share on that shell, so the U is smaller, often by half, where the shell's band mixes with another.", "The band edges were sought on the k-mesh, and at the ground state's own edges and nearest valleys."], "structure": {"cell": {"a": 6.441, "c": 12.598}, "sites": [["Li", "4a", 0, 0, 0], ["In", "4b", 0, 0, 0.5], ["Te", "8d", 0.2422, 0.25, 0.125]], "relaxed_in": "r²SCAN+rVV10", "starting_structure": "a calculated one from the Materials Project"}, "values": {"band_gap_by_ACBN0_in_eV": 2.27, "mean_U_of_the_most_electronegative_anion's_p_shell_by_ACBN0_in_eV": 4.2}, "notes_on_the_results": {"notes": ["Band gap: those U's give 2.27 eV (Quantum ESPRESSO, which checks it, gives 2.29 eV). It is direct. In plain PBEsol, on the same structure, the gap is 1.44 eV."]}, "run_times": {"this_calculation": ["Octopus, PBEsol ACBN0 self-consistent DFT+U ground state with a second run without U (8 atoms, 32 k-points, 46×38×46 real-space grid): 18 min on 16 vCPUs (AMD EPYC)."]}}